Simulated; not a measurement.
{"formula": "YZrSi2", "space_group": "Amm2", "property": "Bader charges", "method": {"name": "r²SCAN, with Bader's analysis of the density", "program": "our DFT code", "known_error": "In our tests on over 100 crystals, our DFT code's and VASP's mean charges of an element differed by 0.01 e in the median, and by about 0.3 e at most, in perchlorates, where our DFT code's match a calculation with all the electrons."}, "notes": ["A Bader charge is not an oxidation state: in a salt it's usually smaller, and in an alloy it also counts how the atoms share the space.", "Our own script averages the atoms' charges, and gives any maximum of the density on a bond between two like atoms of a non-metal or metalloid to those atoms.", "Electrons between the atoms, as in an electride, count as an atom's unless the density has a maximum there."], "structure": {"cell": {"a": 3.807, "b": 3.994, "c": 10.281}, "sites": [["Y", "2a", 0, 0, 0], ["Zr", "2b", 0.5, 0, 0.2828], ["Si", "2a", 0, 0, 0.7243], ["Si", "2b", 0.5, 0, 0.5699]], "relaxed_in": "r²SCAN", "starting_structure": "a calculated one from the Open Quantum Materials Database"}, "values": {"mean_charges_e": {"Y": 1.51, "Zr": 1.27, "Si": -1.39}, "mean_basin_volumes_Å3": {"Y": 15.2, "Zr": 17.1, "Si": 22.9}}, "ground_state": {"method": "r²SCAN", "program": "our DFT code", "energy_above_hull_meV_per_atom": 67, "magnetic_order": "none"}, "run_times": {"this_property": ["Our DFT code, r²SCAN single point with Bader charges (4 atoms, 2,646 k-points): 33 s on 4 vCPUs (AMD EPYC)."]}}